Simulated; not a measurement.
{"formula": "BaSb2F12", "space_group": "P-1", "property": "one free layer's structure and bands, and the energy to peel it off the crystal", "method": {"name": "r²SCAN+rVV10, with HSE06 for the gap that is marked so", "program": "dft", "known_error": "In our tests its exfoliation energies lay within the wide scatter of measurements for three crystals and 35% under the one measurement for a fourth, the gaps of 11 monolayers were on average a fifth narrower than tunnelling spectra give on a substrate (which itself narrows them), and the ionisation energies of three dichalcogenides were within 0.15 eV of the usual values on a substrate, so that with the narrow gaps their affinities came out 0.4 to 0.6 eV too large, while wide-gap BN's ionisation energy was 1.5 eV too small. Those tests were all without HSE06."}, "notes": ["Here k is in the reciprocal vectors of the layer's cell.", "The layer's other figures leave out spin–orbit coupling.", "The shortest contact between the crystal's layers is F–F.", "The layer was relaxed with about 14 Å of vacuum between its images, keeping its symmetry, and wasn't tested for distortions or unstable vibrations. Its cell is converged to about 0.3% by its stress, with any steps made between relaxations in fixed cells.", "The space group and the ground state are the bulk crystal's, as are the sizes of the errors in the later notes, though their warnings about the method hold for the layer too.", "The remaining notes are on the crystal's structure and ground state.", "The gap of a halide in r²SCAN+rVV10 is typically 25 to 35% too narrow, by our tests."], "caution": "Some of these results are doubtful; see the notes after them.", "structure": {"free_layer": {"layer_group_in_its_standard_setting": "p-1", "cell": {"a": 4.908, "b": 4.91, "gamma": 96.98}, "columns": ["element", "x", "y", "height_Å"], "atoms": [["Ba", 0.5, 0.0, 0.0], ["Sb", 0.0693, 0.5799, -2.452], ["Sb", 0.9307, 0.4201, 2.452], ["F", 0.2123, 0.4192, -3.923], ["F", 0.7784, 0.7054, -3.354], ["F", 0.3004, 0.9185, -2.585], ["F", 0.8528, 0.2519, -1.896], ["F", 0.3583, 0.4771, -1.292], ["F", 0.9496, 0.7456, -0.816], ["F", 0.0505, 0.2544, 0.816], ["F", 0.6417, 0.5229, 1.292], ["F", 0.1471, 0.7481, 1.896], ["F", 0.6996, 0.0815, 2.585], ["F", 0.2216, 0.2946, 3.354], ["F", 0.7877, 0.5808, 3.923]], "relaxed_in": "r²SCAN+rVV10"}, "bulk_crystal": {"cell": {"a": 4.916, "b": 4.924, "c": 8.863, "alpha": 101.95, "beta": 91.98, "gamma": 96.94}, "sites": [["Ba", "1a", 0, 0, 0], ["Sb", "2i", 0.4023, 0.3105, 0.7181], ["F", "2i", 0.1254, 0.4638, 0.8501], ["F", "2i", 0.1724, 0.9657, 0.7027], ["F", "2i", 0.2405, 0.4017, 0.547], ["F", "2i", 0.3116, 0.8524, 0.3812], ["F", "2i", 0.3781, 0.336, 0.2176], ["F", "2i", 0.4593, 0.7797, 0.092]], "relaxed_in": "r²SCAN+rVV10", "starting_structure": "a calculated one from the Materials Project"}}, "values": {"exfoliation_energy_meV_per_Å2": 17.5, "exfoliation_energy_meV_per_atom": 28, "layer_band_gap_eV": 6.16, "layer_gap_is_direct": null, "layer_least_direct_gap_eV": 6.2, "layer_least_direct_gap_at": "Γ", "layer_band_gap_hse06_eV": 7.67, "layer_band_gap_with_spin_orbit_eV": 6.17, "layer_ionisation_energy_eV": 11.24, "layer_electron_affinity_eV": 5.08, "layer_magnetic_order": "none", "layer_thickness_between_outermost_nuclei_Å": 7.85, "layer_strain_when_freed_percent": {"least": -0.3, "greatest": -0.2}, "layer_spacing_in_the_crystal_Å": 8.65, "shortest_contact_between_layers_Å": 2.79}, "ground_state": {"method": "r²SCAN+rVV10", "program": "dft", "energy_above_hull_meV_per_atom": 0, "magnetic_order": "none"}, "notes_on_the_results": {"notes": ["The layer's gap comes out indirect, with its valence top at k = (0.5, −0.5) and its conduction bottom at Γ, but by under 0.1 eV, too little for the method to settle.", "In HSE06, by the DFT code, at the same positions and without spin–orbit coupling, the layer's gap is 7.67 eV, direct or nearly so. The crystal's gap in HSE06 is 7.38 eV.", "In the DFT code's r²SCAN+rVV10, the layer's gap is 6.17 eV with spin–orbit coupling and 6.16 eV without.", "The remaining notes are on the crystal's structure and ground state.", "The crystal's relaxation began in space group P1 with 15 atoms in the primitive cell, and ended within 0.03 Å of the higher symmetry of space group P-1."]}, "run_times": {"this_property": ["r²SCAN+rVV10 single point, 5 runs (15 atoms): from 6 s (100 k-points) to 17 s (25 k-points, cell with vacuum) on 16 vCPUs, summing to 51 s.", "r²SCAN+rVV10 single point (15 atoms, 16 k-points, cell with vacuum): 34 s on 4 vCPUs (Intel Xeon).", "r²SCAN+rVV10 relaxation in a fixed cell, 5 runs (15 atoms, 25 k-points, cell with vacuum): from 28 s (4 steps) to 66 s (5 steps) on 16 vCPUs, summing to 3.2 min.", "r²SCAN+rVV10 single point with band energies, 4 runs (15 atoms, 25 k-points, cell with vacuum): from 11 s (bands at 28 k-points) to 24 s (bands at 87 k-points) on 16 vCPUs, summing to 79 s.", "HSE06 single point with band energies (15 atoms, 16 k-points, bands at 2 k-points, cell with vacuum): 94 s on 32 vCPUs (Intel Xeon).", "HSE06 single point with band energies (15 atoms, 24 k-points, bands at 3 k-points): 47 s on 16 vCPUs (AMD EPYC).", "r²SCAN+rVV10+SOC single point with band energies (15 atoms, 16 k-points, bands at 13 k-points, cell with vacuum): 38 s on 16 vCPUs (AMD EPYC).", "Together these used 2.7 vCPU-hours."]}}